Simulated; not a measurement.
{"film": "amorphous In–Ga–Zn oxide (In:Ga:Zn = 2:1:3)", "defect": "one added F", "series": "Added F atoms in amorphous In–Ga–Zn oxide (In:Ga:Zn = 2:1:3), from site to site", "method": "Plane-wave PAW DFT in our DFT code, at the one k-point (¼, ¼, ¼) and at the film's own fixed lattice. r²SCAN found the structures, with the middle of a smooth cutoff at 330 eV in the searches and then at 540 eV. HSE06, DD-PBE0 and HISS are single points at those structures, at 510 eV. DD-PBE0 has 1/ε∞ = 0.26 of exact exchange, by the film's calculated ε∞, and HISS is a double range-separated hybrid. An even number of electrons was relaxed without spin, and then tested for a lower magnetic state in r²SCAN, but not in the hybrids. \"HSE06, relaxed\" is no single point, but has each structure converged again in HSE06. At each charge DFT relaxed starting structures about the site. Where a first round of those gave a form of the wanted sort, with an even number of electrons, a learned potential proposed more. The lowest form of that sort was taken, which needn't be the lowest in the cell. Where hops were searched, it then settled, step by step, into any lower minimum that it reaches with its charge kept, either over less than 0.2 eV or, if that minimum is no hop away, by a way no higher than its lowest hop. The film wasn't annealed about it. Only the ion F⁻ was searched, between the film's atoms or in the place of an O that it pushes out. The first starts lay within about 3.5 Å of the chosen O, and were followed wherever they relaxed to. A formation energy has the Fermi level at the same method's conduction edge, counts F from ½F₂ at rest, and has Kumagai and Oba's correction for a charge's images. The edges are from a 2×2×2 mesh through Γ. Electrons that spread over more than a quarter of the atoms are the band's, and give no value. Atoms' charges and spins, lengths and harmonic wavenumbers are r²SCAN's, the last with all but the defect's own atoms held. A free energy adds the ideal gases, those atoms' modes and an O₂'s spin states, less the chosen O's three modes for each O of the film that those atoms include or replace, and no other change in the film's vibrations or edges. To see whether the glass itself had relaxed, each of r²SCAN's forms was undone and relaxed, which can miss a gain. A form one hop away wasn't, and may include one. It's the end of a hop that was recorded, and others may end lower. In, Ga and Zn count as bonded to O, F or N within 2.65, 2.35 and 2.5 Å, and to Cl within 0.35 more. Two anions are bonded within 2.1 Å, or 2.3 with Cl. A metal's count of O leaves out an added O₂. Its bond to O is broken or made if it passes that length by 0.15 Å on both sides. Coordinates are in Å from the middle of the defect's anions, or from the O that has most of a lone hole, as are a form's distances to the chosen site and to other forms. The film's change leaves out any atom that is added or taken out, with its bonds.", "film's_making": "The film is modelled by 7 cubic, periodic and stoichiometric cells of 162 atoms, with no surface and no hydrogen of their own. A learned potential cooled each from a melt, at 10 K/ps from 1,900 to 700 K, at no pressure. 3 more of this film's cells were dropped for beginning to crystallise. r²SCAN relaxed the cells to zero pressure, though a cube keeps a shear stress of about 1 GPa, and aged them: it put a vacancy (neutral, and +2) or a proton at each O, or a hydride beside each metal atom, relaxed, undid that and relaxed again, and kept any form that was over 0.04 eV lower with no O–O or metal–metal bond. A wider search can still find lower ones. A sputtered or ALD film isn't made so, and its structure may differ.", "known_errors": "At 30 sites of ten such defects in three compositions, r²SCAN's search was repeated with up to twice the starts and other random shakes. Of their 55 forms, 51 kept their energy within 0.05 eV. The other four differed by 0.3 to 0.5 eV (20 to 35% of r²SCAN's mean gap), two each way, so a search can miss a lower form. In cells four times as large, relaxed again in r²SCAN at the lower cutoff and with no new search, 55 formation energies moved by 0.13 eV, and 39 levels by 0.12 (root mean squares; both about 9% of that gap). Those of charged added O, of two holes and of two trapped electrons moved by up to 0.5. At the same structures, 16 r²SCAN levels differed in VASP by 0.04 eV, and 47 formation energies by 0.08 (root mean squares; 3 and 6% of that gap).", "lab_check": "No energy or level of this defect in an amorphous film was compared with a measurement, so those and their trends with composition are unchecked. In crystals, the enthalpies of making ZnF₂ and GaF₃ from their metals' oxides and F₂, with O₂ given off, were compared with measured ones, at 298 K and with r²SCAN's harmonic modes. HSE06's were 2.5% off (0.05 eV for each F; a root mean square), within our bar of 0.2 eV, r²SCAN's and DD-PBE0's 3%, and HISS's 6%. HSE06's gap of amorphous InGaZnO₄ is 21% under measured ones, and DD-PBE0's and HISS's are 8 to 9% over.", "cell": {"atoms": "In24 Ga12 Zn36 O90", "side_Å": 12.69, "film's_density_g/cm³": 6.06}, "site": "cell 3, site 135, an O that was chosen at random, apart from its cell's others", "cell's_gap_eV": {"r²SCAN": 1.1, "HSE06": 2.27, "DD-PBE0": 3.06, "HISS": 3.16, "HSE06, relaxed": 2.33}, "calculated_static_permittivity_in_the_correction": 14.4, "charges": [{"charge": "−1", "starting_structures": "45", "it_is": "a fluoride ion", "its_anions": [{"atom": "F", "its_metals_(and_how_many_O_each_has)": "Zn at 2.06 Å (3 O), In at 2.19 Å (4 O), Zn at 2.44 Å (4 O), In at 2.54 Å (5 O)", "Bader_charge_e": -0.81}], "from_the_chosen_site_Å": 5.0, "film's_change": {"furthest_move": "O by 0.80 Å", "move_over_0.5_Å": "1 O"}, "atoms_within_3.5_Å_xyz": "F 0.00 0.00 0.00; Zn 1.71 1.11 -0.30; In -0.32 -1.61 -1.45; Zn -1.74 -0.33 1.68; In 1.11 -1.69 1.54; O -1.24 0.12 -2.25; O 2.31 -0.03 1.15; O -0.90 -2.12 1.20; O -0.86 1.30 2.28; O 1.37 -2.54 -0.53; Zn 1.13 1.19 2.59; O 1.52 1.93 -2.00; In -2.87 0.77 -1.13; O 1.49 2.62 1.03; In -0.65 3.17 0.99; O -3.33 -0.26 0.62; O -2.36 2.53 -0.05; Zn -0.31 1.52 -3.10", "its_own_atoms'_wavenumbers_cm⁻¹": [364, 272, 237], "formation_energy_eV": {"r²SCAN": -2.92, "HSE06": -2.9, "DD-PBE0": -3.28, "HISS": -3.6, "HSE06, relaxed": -2.93}, "of_which_the_images'_correction_in_r²SCAN_eV": 0.11, "to_add_for_a_free_energy_eV": {"against": "1 bar of F₂", "100 °C": 0.33, "250 °C": 0.45}}], "note_on_the_runs": "A run of rough relaxations has up to four, with the time of all and the steps of the longest.", "run_times": ["rough r²SCAN relaxations of a search, in our DFT code, 14 runs (162 to 163 atoms): 70 to 757 s each on 4 vCPUs (AMD EPYC).", "relaxations with a learned potential, and not DFT (163 atoms): 7 s on one shared H100.", "r²SCAN relaxation and single point, in our DFT code, 2 runs (162 to 163 atoms): 148 to 152 s each on 8 vCPUs (AMD EPYC).", "single points in HSE06, DD-PBE0, HISS, with the search for lower states, in our DFT code (163 atoms): 2,867 s on 16 vCPUs (Intel Xeon).", "HSE06 relaxation and single point, in our DFT code (163 atoms): 414 s on 16 vCPUs (AMD EPYC).", "r²SCAN force constants by finite differences, in our DFT code, 2 runs (162 to 163 atoms): 454 to 870 s each on 8 vCPUs (Intel Xeon).", "the molecule F₂ in each method, with its modes, in our DFT code (2 atoms): 148 s on 8 vCPUs (AMD EPYC).", "single points in HSE06, DD-PBE0, HISS, with the search for lower states, in our DFT code (162 atoms): 67 s on one H100.", "HSE06 relaxation and single point, in our DFT code (162 atoms): 28 s on one H100.", "single points in r²SCAN, HSE06, DD-PBE0, HISS, with the search for lower states, in our DFT code (162 atoms): 111 s on one H100.", "single points in HSE06, with the search for lower states, in our DFT code (162 atoms): 37 s on one H100."]}